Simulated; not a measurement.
{"formula": "Ag2CuP2O7", "space_group": "C2/c", "property": "effective masses", "method": {"name": "r²SCAN without spin–orbit coupling or phonons, as the bare bands' conductivity masses, averaged over each edge's carriers at 300 K", "program": "The DFT code and BoltzTraP2 26.3.1", "known_error": "We have no test on magnets or on bands as narrow as its electrons', whose masses depend strongly on the functional, and whose real carriers often hop as small polarons."}, "notes": ["A carrier's mass is the harmonic mean over directions.", "The distance to the next band is the least at one k-point, among the states within 0.1 eV of the edge.", "The moments are held in their order, which a real crystal may have lost at 300 K. Another order, even of nearly the same energy, can halve or double a heavy mass.", "Coordinates of k are in the reciprocal axes of the conventional cell.", "The remaining notes are on the crystal's structure and ground state.", "r²SCAN can choose the wrong magnetic order, or give one to a crystal that really has none."], "caution": "Some of these results are doubtful; see the notes after them.", "values": {"electron_mass_mₑ": 21, "electron_masses_by_direction_mₑ": {"at 28° from [101]": 12, "along b": 27, "at 10° from [10−1]": 46}, "electron_density_of_states_mass_mₑ": 14, "effective_density_of_conduction_states_at_300_K_per_cm3": 1.3e+21, "conduction_bottom_at": "zone-boundary point k = (1, 0, −0.5)", "distance_to_the_next_conduction_band_of_its_spin_eV": 1.01, "hole_mass_mₑ": 2.5, "hole_masses_by_direction_mₑ": {"along b": 2.1, "at 19° from the normal to the ab plane": 2.4, "at 19° from a": 3.3}, "hole_density_of_states_mass_mₑ": 3.9, "effective_density_of_valence_states_at_300_K_per_cm3": 1.9e+20, "valence_top_at": "zone-boundary point k = (0, 0, 0.5)", "distance_to_the_next_valence_band_of_its_spin_eV": 0.1}, "structure": {"cell": {"a": 16.031, "b": 5.438, "c": 8.487, "beta": 119.45}, "sites": [["Ag", "8f", 0.2355, 0.1574, 0.2857], ["Cu", "4a", 0, 0, 0], ["P", "8f", 0.1007, 0.3428, 0.8455], ["O", "4e", 0, 0.5091, 0.25], ["O", "8f", 0.1005, 0.1898, -0.0027], ["O", "8f", 0.1014, 0.1821, 0.6976], ["O", "8f", 0.1802, 0.4711, 0.4181]], "relaxed_in": "r²SCAN", "starting_structure": "a calculated one from the Materials Project"}, "ground_state": {"method": "r²SCAN", "program": "dft", "energy_above_hull_meV_per_atom": 0, "magnetic_order": "antiferromagnetic"}, "notes_on_the_results": {"notes": ["The gap of these bands, 1.24 eV, is well under HSE06's, 3.29, but HSE06 can overstate the gaps of such compounds, so either may be the nearer.", "The remaining notes are on the crystal's structure and ground state.", "Without a U, the gap in r²SCAN of a compound with moments on an open d shell can be several times too narrow."]}, "run_times": {"this_property": ["r²SCAN single point with band energies, 6 runs (24 atoms, 120 k-points, spin-polarised): from 35 s (bands at 1 k-point) to 1.8 min (bands at 320 k-points) on 16 vCPUs (AMD EPYC), summing to 6.9 min.", "BoltzTraP2, band interpolation and Boltzmann transport (24 atoms, 10 bands, 634 irreducible k-points): 9 s on 4 vCPUs (Intel Xeon).", "Together these used 1.8 vCPU-hours."]}}